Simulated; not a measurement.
{"material": "amorphous Ge₄₃Si₂₄Se₃₃", "family": "infrared chalcogenide glasses", "design": {"base": "Ge", "second": "Se", "second_percent": 33, "third": "Si", "third_percent": 24, "fourth": null, "fourth_percent": 0}, "nominal_atomic_percent": {"Ge": 43.0, "Se": 33.0, "Si": 24.0}, "method": "One cell of this glass, which learned potentials quenched from the melt and DFT then relaxed. One cell's values scatter about the glass's. The melts were cooled under a load, which was chosen to bring six trial glasses near their measured densities. So fast a quench leaves more disorder than a real glass has, and the composition may really crystallise or unmix. The cells were relaxed in r²SCAN+rVV10 at one k-point, without spin, first by VASP and then more tightly by our DFT code, which moved this cell's atoms by up to 0.85 Å. The density, the neighbours, the spectrum and HSE06's levels are our DFT code's, of the cells as it left them. The moduli, the formation energy and any dielectric constant are VASP's, of the cells as VASP had left them. A cell counts as relaxed if no force is over 0.15 eV/Å. A learned potential proposes how the ions follow a strain or a field, and directions in which it slides are pinned. That can leave one cell's modulus a fifth too high. The moduli are Voigt's averages, an upper bound. Neighbours are counted within 0.4 Å of the sum of their covalent radii but not across four-membered rings, and their means are over the atoms. The mean bond length averages each kind of bond's median. The formation energy is from the elements' crystals and molecules, whose runs had their own cutoff and k-meshes, with no correction. The electrons' responses are plain r²SCAN's. The spectrum is our DFT code's, of independent electrons on a 2×2×2 mesh, with the empty bands raised by HSE06's shift. Tauc's line is fitted where α is 100,000 to 400,000 per cm. The index is at 1550 nm, from that spectrum alone. The index leaves out the defects' absorption, below the Tauc gap or under 0.25 eV in r²SCAN. From that cut up to the foot of the range of Tauc's fit, or to 0.2 eV above the cut if that is higher, ε₂ is capped by a curve of Tauc's form, (1 − cut/E)², which is scaled to meet the spectrum there, so that ε₂ falls to zero with no step. That shape is a choice. The cut, and the share of ε₂ that the cap keeps, are the whole glass's. A nearly gapless cell's index can be a fifth from the others'. In plain r²SCAN this cell's gap is 0.52 eV at Γ, but 0.19 eV on the spectrum's mesh, so a gap at Γ overstates its band gap.", "check_against_measurements": {"summary": "Against measurements on chalcogenide films and glasses, this method's mean error, and its root-mean-square error in a change, were: density 3% low and 4% (32 cases, and 1 with no value); Young's modulus 14% low and 20% (32 cases); index 7% high and 11% (18 cases); dielectric constant κ 4% high and 24% (8 cases, and 2 with no value); Tauc gap 22% low and 29% (27 cases). Over amorphous materials of all sorts, they were 1% high and 2% for 50 bond lengths, and 1% high and 13% for 53 coordination numbers. Between like materials the Tauc gap did no better than predicting no change. There were too few cases to judge dielectric constant κ. No formation energy or thermal conductivity was compared. The check didn't have the cap on the spectrum, or our DFT code's relaxation, spectra and levels, so the errors with those are untested.", "properties": {"density": {"bar": "met", "least_change_taken_as_resolved": "10%"}, "Young's modulus": {"bar": "missed, with an error in a change of 20%, against a bar of 13% and 44% for predicting no change", "least_change_taken_as_resolved": "22%"}, "refractive index": {"bar": "missed, with an error in a change of 11%, against a bar of 3.5% and 22% for predicting no change", "least_change_taken_as_resolved": "13%"}, "mean bond length": {"bar": "missed, with an error in a change of 2.7% among films, against a bar of 2% and 22% for predicting no change", "least_change_taken_as_resolved": "4%"}, "mean coordination number": {"bar": "missed, with an error in a change of 13% (15% among films), against a bar of 10% and 69% for predicting no change", "least_change_taken_as_resolved": "17%"}}, "failed": {"Tauc gap, between like materials": "an error in a change of 29%, against a bar of 9% and 24% for predicting no change"}}, "atoms_in_the_cell": {"Ge": 43, "Se": 33, "Si": 24}, "density_g_per_cm3": 4.394, "youngs_modulus_gpa": null, "mean_coordination": 3.3, "mean_bond_length_angstrom": 2.42, "formation_energy_ev_per_atom": -0.05, "refractive_index": 3.62, "tauc_gap_ev": 0.873, "bulk_modulus_gpa": null, "shear_modulus_gpa": null, "hse06_gap_between_levels_at_gamma_ev": 0.749, "failures": ["It gave no response to a field. As VASP had left it, its gap in r²SCAN is under 0.25 eV, which is too narrow for a finite field."], "structure_from_the_learned_potential": {"cubic_cell_side_angstrom": 13.51, "positions_angstrom": {"Ge": [[3.225, 9.95, 13.151], [0.212, 10.308, 5.253], [3.744, 7.155, 2.424], [12.434, 6.544, 3.895], [0.807, 10.327, 12.952], [10.314, 3.148, 0.291], [13.489, 9.861, 8.871], [11.218, 2.414, 11.137], [12.683, 1.151, 9.304], [4.561, 4.006, 6.441], [6.348, 10.421, 2.693], [11.066, 6.488, 13.24], [11.676, 7.673, 1.815], [3.784, 10.397, 10.811], [4.941, 6.403, 5.741], [7.979, 5.153, 7.209], [1.637, 1.932, 8.791], [6.341, 11.902, 8.99], [3.278, 9.052, 3.886], [6.699, 7.255, 7.212], [11.46, 2.697, 2.552], [5.049, 6.373, 12.779], [2.619, 7.016, 9.735], [6.118, 9.832, 10.33], [6.488, 10.901, 6.634], [8.796, 3.079, 10.519], [11.417, 11.279, 1.392], [7.367, 8.13, 2.581], [11.495, 11.364, 5.083], [8.136, 3.905, 12.883], [7.016, 9.895, 12.608], [2.103, 3.812, 7.074], [4.932, 10.825, 4.641], [12.556, 4.321, 12.769], [8.905, 3.226, 5.665], [2.788, 3.273, 2.892], [5.328, 11.018, 0.546], [1.95, 11.795, 6.589], [3.674, 12.893, 10.661], [1.103, 3.089, 4.877], [13.326, 8.975, 11.188], [7.043, 7.65, 0.16], [2.701, 7.625, 5.893]], "Se": [[13.109, 7.077, 7.584], [2.161, 5.636, 3.41], [7.869, 8.995, 6.146], [3.422, 9.647, 7.248], [7.927, 12.786, 5.94], [10.742, 10.599, 7.179], [8.72, 12.197, 9.657], [4.942, 4.001, 10.02], [7.476, 1.912, 8.842], [0.416, 0.748, 5.396], [5.69, 0.369, 11.523], [1.53, 2.468, 11.194], [2.958, 0.498, 0.665], [13.298, 1.427, 1.566], [8.165, 11.965, 2.56], [1.222, 10.329, 3.018], [5.036, 2.909, 4.268], [8.703, 4.445, 3.486], [3.512, 0.41, 8.522], [10.257, 0.806, 12.858], [3.445, 12.649, 4.751], [10.256, 1.012, 3.755], [9.904, 8.597, 10.05], [12.798, 12.329, 10.151], [4.306, 4.14, 0.018], [6.499, 1.16, 1.47], [1.304, 6.348, 13.439], [9.442, 5.137, 9.242], [12.897, 5.215, 10.405], [10.088, 10.376, 13.054], [10.419, 7.341, 5.033], [11.241, 3.945, 6.232], [10.769, 0.805, 7.414]], "Si": [[9.764, 8.449, 3.135], [5.797, 6.528, 3.462], [0.785, 6.8, 11.239], [6.49, 4.34, 2.995], [6.276, 3.758, 8.163], [4.783, 6.241, 10.394], [5.122, 13.408, 0.145], [12.456, 4.132, 4.352], [11.146, 8.569, 11.979], [8.71, 6.227, 12.77], [3.24, 7.594, 0.142], [9.441, 12.401, 7.575], [0.221, 7.888, 5.483], [6.462, 7.597, 9.561], [12.147, 13.368, 0.383], [0.163, 12.561, 12.288], [10.009, 10.794, 3.243], [8.505, 6.863, 10.518], [13.136, 9.623, 1.397], [1.743, 6.141, 7.683], [2.04, 0.41, 12.077], [2.336, 9.348, 9.266], [6.286, 3.383, 0.83], [11.724, 0.244, 5.333]]}}, "structure_relaxed_by_dft": {"cubic_cell_side_angstrom": 13.426, "positions_angstrom": {"Ge": [[3.187, 9.951, 13.168], [0.137, 10.128, 5.442], [3.657, 7.224, 2.395], [12.97, 6.299, 3.572], [0.769, 10.205, 12.843], [10.25, 3.11, 0.267], [13.42, 9.752, 8.705], [11.041, 2.316, 11.076], [12.634, 1.139, 9.319], [4.507, 4.076, 6.322], [6.364, 10.345, 2.661], [10.995, 6.463, 13.133], [11.658, 7.582, 1.82], [3.785, 10.257, 10.824], [5.005, 6.448, 5.734], [7.975, 5.079, 7.135], [1.598, 1.937, 8.7], [6.276, 11.822, 8.971], [3.161, 9.044, 3.926], [6.822, 7.24, 7.143], [11.426, 2.677, 2.491], [5.011, 6.346, 12.684], [2.589, 6.921, 9.592], [6.113, 9.763, 10.325], [6.459, 10.894, 6.592], [8.619, 2.883, 10.38], [11.494, 11.23, 1.523], [7.359, 8.064, 2.553], [11.403, 11.323, 5.189], [8.046, 3.81, 12.764], [7.191, 9.924, 12.535], [2.07, 3.832, 6.962], [4.914, 10.791, 4.589], [12.419, 4.29, 12.718], [8.85, 3.186, 5.572], [2.648, 3.2, 2.787], [5.399, 10.884, 0.489], [2.094, 11.743, 6.643], [3.677, 12.741, 10.574], [1.086, 2.976, 4.83], [13.244, 8.865, 11.032], [6.992, 7.657, 0.102], [2.915, 7.709, 5.977]], "Se": [[12.922, 6.984, 7.561], [2.078, 5.682, 3.434], [7.901, 9.036, 6.053], [3.633, 9.635, 7.357], [7.901, 12.803, 5.917], [10.658, 10.686, 7.345], [8.608, 12.303, 9.726], [4.999, 3.951, 9.986], [7.26, 1.809, 8.611], [0.436, 0.642, 5.215], [5.639, 0.413, 11.493], [1.489, 2.407, 11.138], [2.9, 0.301, 0.68], [13.299, 1.489, 1.494], [8.158, 11.91, 2.549], [1.138, 10.276, 3.13], [4.921, 2.931, 4.188], [8.622, 4.489, 3.423], [3.457, 0.348, 8.415], [10.164, 0.702, 12.877], [3.442, 12.638, 4.718], [10.217, 0.977, 3.663], [9.82, 8.531, 9.974], [12.713, 12.202, 10.018], [4.194, 4.109, 0.019], [6.404, 1.163, 1.555], [1.258, 6.306, 13.346], [9.369, 4.991, 9.195], [12.751, 5.089, 10.338], [10.195, 10.413, 13.012], [10.4, 7.342, 5.173], [11.179, 4.027, 6.131], [10.727, 0.951, 7.41]], "Si": [[9.776, 8.399, 3.18], [5.717, 6.532, 3.431], [0.765, 6.683, 11.107], [6.405, 4.362, 2.922], [6.193, 3.74, 8.034], [4.752, 6.202, 10.288], [5.116, 13.268, 0.188], [12.416, 4.04, 4.268], [11.093, 8.559, 11.902], [8.621, 6.137, 12.702], [3.197, 7.575, 0.091], [9.346, 12.482, 7.634], [12.676, 7.833, 5.387], [6.441, 7.565, 9.479], [12.141, 13.272, 0.413], [0.138, 12.421, 12.169], [9.977, 10.758, 3.298], [8.449, 6.772, 10.45], [13.1, 9.519, 1.422], [1.683, 6.209, 7.468], [2.031, 0.332, 11.981], [2.325, 9.283, 9.257], [6.187, 3.349, 0.804], [11.628, 0.282, 5.339]]}}, "structure_as_vasp_had_left_it": {"cubic_cell_side_angstrom": 13.445, "positions_angstrom": {"Ge": [[3.211, 9.935, 13.149], [0.205, 10.307, 5.425], [3.673, 7.13, 2.39], [12.407, 6.477, 3.844], [0.784, 10.233, 12.873], [10.274, 3.136, 0.278], [0.003, 9.764, 8.724], [11.051, 2.348, 11.081], [12.648, 1.129, 9.358], [4.496, 4.051, 6.33], [6.361, 10.381, 2.652], [11.003, 6.491, 13.141], [11.595, 7.656, 1.809], [3.798, 10.292, 10.793], [4.921, 6.438, 5.707], [7.937, 5.09, 7.103], [1.592, 1.949, 8.769], [6.299, 11.868, 8.985], [3.233, 9.037, 3.858], [6.739, 7.254, 7.152], [11.448, 2.717, 2.517], [5.008, 6.319, 12.713], [2.632, 6.947, 9.666], [6.136, 9.794, 10.323], [6.501, 10.876, 6.611], [8.623, 2.892, 10.375], [11.513, 11.266, 1.508], [7.343, 8.091, 2.533], [11.398, 11.322, 5.181], [8.059, 3.815, 12.78], [7.187, 9.91, 12.545], [2.061, 3.78, 6.998], [4.95, 10.801, 4.607], [12.446, 4.31, 12.726], [8.828, 3.152, 5.576], [2.706, 3.241, 2.817], [5.4, 10.91, 0.471], [2.077, 11.768, 6.645], [3.677, 12.791, 10.579], [1.072, 3.036, 4.834], [13.247, 8.899, 11.064], [6.98, 7.648, 0.095], [2.708, 7.62, 5.89]], "Se": [[13.003, 7.063, 7.59], [2.121, 5.611, 3.415], [7.933, 8.995, 6.091], [3.527, 9.567, 7.247], [7.955, 12.78, 5.93], [10.688, 10.653, 7.345], [8.643, 12.304, 9.745], [4.998, 3.945, 10.0], [7.277, 1.816, 8.598], [0.443, 0.673, 5.218], [5.645, 0.434, 11.503], [1.475, 2.427, 11.202], [2.909, 0.296, 0.682], [13.323, 1.522, 1.505], [8.164, 11.954, 2.552], [1.18, 10.281, 3.099], [4.989, 2.886, 4.225], [8.644, 4.385, 3.375], [3.472, 0.446, 8.459], [10.194, 0.724, 12.896], [3.442, 12.619, 4.701], [10.248, 0.997, 3.703], [9.873, 8.521, 9.957], [12.733, 12.223, 10.06], [4.187, 4.075, 0.007], [6.42, 1.162, 1.538], [1.223, 6.337, 13.394], [9.351, 5.013, 9.165], [12.803, 5.111, 10.332], [10.163, 10.441, 13.044], [10.434, 7.337, 5.073], [11.151, 3.989, 6.195], [10.766, 0.917, 7.434]], "Si": [[9.712, 8.432, 3.16], [5.739, 6.533, 3.423], [0.765, 6.714, 11.145], [6.416, 4.344, 2.941], [6.188, 3.741, 8.046], [4.789, 6.198, 10.323], [5.122, 13.296, 0.173], [12.393, 4.1, 4.334], [11.082, 8.601, 11.922], [8.631, 6.15, 12.699], [3.193, 7.557, 0.1], [9.393, 12.464, 7.656], [0.101, 7.877, 5.469], [6.45, 7.582, 9.499], [12.168, 13.323, 0.423], [0.145, 12.455, 12.207], [9.977, 10.775, 3.27], [8.469, 6.789, 10.443], [13.11, 9.543, 1.424], [1.699, 6.12, 7.61], [2.034, 0.343, 12.012], [2.345, 9.291, 9.226], [6.188, 3.354, 0.806], [11.667, 0.27, 5.351]]}}, "notes_on_the_results": {"why_null": "Values of youngs_modulus_gpa, bulk_modulus_gpa and shear_modulus_gpa that aren't known to be sound are left out."}, "run_times": ["melt and quench on a learned NEP in LAMMPS, and an anneal on PET-MAD-S 1.6, 6 runs (100 atoms): 957 to 1,515 s each on 4 vCPUs (AMD EPYC, Intel Xeon).", "r²SCAN+rVV10 relaxation in our DFT code, 6 runs (100 atoms): 53 to 224 s each on 8 vCPUs (AMD EPYC, Intel Xeon).", "r²SCAN optical spectrum and HSE06 levels in our DFT code, 6 runs (100 atoms): 89 to 162 s each on 16 vCPUs (AMD EPYC, Intel Xeon)."]}